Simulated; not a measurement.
{"material": "amorphous SiO₂/largely crystalline HfO₂ with an oxide layer of 50% Ga and 50% Y", "family": "dipole layers between amorphous silica and largely crystalline hafnia", "design": {"dopant": "Ga", "codopant": "Y", "share": 50}, "added_cations_1e14_per_cm2": {"Ga": 3.63, "Y": 3.63}, "method": "Learned potentials made this structure. NEP89 quenched the two films, and PET-MAD relaxed them, and then, with every mass set to 25 u, melted the middle of the stack at 5000 K, held it at 3200 K for 4.5 ps, cooled it to 1400 K in 9 ps and then to 100 K, and relaxed it. r²SCAN at 500 eV (PAW, Γ point, dipole correction) then relaxed it for up to 12 steps, towards 0.12 eV/Å. Atoms tagged 0 stayed where the potentials put them, and those tagged 2 moved as one body. The undoped stacks' and crystalline oxides' values were calculated beforehand in the DFT code, with the same PAW files. A threshold shift is the vacuum step of a blank, which is the same stack with a layer of HfO₂, less this stack's.", "check_against_measurements": "This method missed its check: for six elements, differences between mean shifts were 0.32 V off, where 0.25 was allowed and predicting no change gives 0.44. That supports a large change's direction, and not its size. The other quantities are unchecked. No measured shift was compared for Ga. Measured with Y alone, in other stacks: −0.14 V for 0.1 nm of its oxide, and −0.22 V for 0.7 nm (Zheng et al., IEEE Transactions on Electron Devices, 2022).", "limits": "There is no silicon channel, gate metal or fixed charge, and the layer was put at the interface by hand. The potentials have no explicit long-range electrostatics. PET-MAD's energies favour large dipoles more than r²SCAN's do, so it probably exaggerates differences between layers. The slab's free faces can set its gap. The melt's height is fixed by an assumed volume for each oxide, which the added thickness mostly repeats.", "note": "This is one small glass. Its step scatters from glass to glass by 0.6 to 1.2 V, depending on the layer, so only the mean of many is a prediction. A state's shares are as the DFT code divides it among the atoms, and another division would give other shares.", "zero_of_the_shifts": "The blank only adds HfO₂ to HfO₂, which should shift nothing, yet its vacuum step lies 0.26 ± 0.05 V from that of the stack with no layer, for an unknown cause. So the zero of these shifts is unsure by about that much, and those from the blank were mostly more negative than the measured ones. This layer's mean shift is negative from the blank and positive from the stack with no layer, so the calculation doesn't show which way it moves a threshold.", "threshold_shift_of_all_cells_V": {"mean": -0.249, "standard_error": 0.071, "cells": 126, "mean_from_the_stack_with_no_layer": 0.009}, "r2SCAN": {"vacuum_step_hafnia_less_silica_eV": -1.781, "slab_gap_eV": 3.713, "highest_filled_state_shares": {"O": 0.96, "Si": 0.04, "Hf": 0.0, "Y": 0.0, "Ga": 0.0}, "lowest_empty_state_shares": {"O": 0.52, "Si": 0.04, "Hf": 0.03, "Y": 0.04, "Ga": 0.36}, "threshold_shift_V": 0.412, "largest_force_left_eV_per_angstrom": 0.353, "dopants": {"Ga": {"effective_coordination_number": 3.69, "oxygen_bond_angstrom": 1.844, "share_of_its_oxygens_on_Si": 0.69, "share_of_its_oxygens_on_Hf": 0.31}, "Y": {"effective_coordination_number": 4.79, "oxygen_bond_angstrom": 2.239, "share_of_its_oxygens_on_Si": 0.71, "share_of_its_oxygens_on_Hf": 0.38}}, "Si_O_Si_bridges": 37, "oxygens_on_one_Si": 22, "O_O_bonds": 0}, "structure_from_the_learned_potentials": {"cell_angstrom": [10.5, 10.5, 29.0], "elements": "O O Si O O O O Si Si O O Si O O O Si O O Si Si Si O O Si O O O Si O O Si Si O O O O O Si Si O O O Si Si O O Si O O Si O O O O O O O O O Si O Si Si O O O O Si Si O O Si Hf O O O Hf Hf O O O Hf O Hf O Hf Hf O O Hf Hf O O O O Hf O O O O Hf Hf O Hf Hf O O O O O O O O O Hf Hf Hf Hf O O O O O Hf O O Hf O O O O Hf O O O Hf Hf O O O Hf O O O O O O O Y Ga Y Ga Y O O Y O O O Ga O O O Ga", "tags": "10001011101011000110110111110011001110110101000100010101111001010000100011221212111121222222212221121212211211221112122212211111111212221122122111111111111111111111", "positions_angstrom": [[9.742, 2.248, 11.62], [0.514, 7.755, 8.126], [7.578, 5.099, 6.164], [5.448, 2.96, 7.519], [4.989, 0.748, 15.134], [6.96, 9.418, 5.947], [9.797, 7.088, 15.765], [10.318, 2.621, 13.163], [2.536, 0.595, 9.578], [1.35, 4.02, 5.58], [8.347, 0.342, 10.755], [0.034, 3.964, 6.564], [9.618, 9.586, 15.14], [4.076, 7.805, 10.368], [3.249, 5.728, 5.81], [6.077, 6.374, 8.418], [7.47, 6.648, 5.591], [9.774, 6.101, 9.785], [10.083, 0.849, 10.388], [3.808, 7.034, 6.574], [4.347, 4.332, 11.285], [5.749, 4.519, 12.006], [5.039, 7.69, 5.746], [4.145, 7.172, 16.611], [1.288, 2.018, 13.37], [6.124, 1.436, 10.719], [2.883, 10.476, 11.056], [5.816, 2.228, 15.376], [6.71, 7.757, 7.851], [0.316, 5.029, 7.756], [6.865, 0.266, 9.913], [1.755, 9.669, 11.955], [4.504, 6.445, 7.948], [2.979, 3.756, 7.651], [7.085, 10.29, 13.367], [1.118, 1.388, 9.761], [8.388, 5.427, 11.996], [4.164, 3.02, 8.476], [8.836, 6.51, 10.978], [8.014, 7.024, 18.054], [4.05, 3.232, 5.328], [1.921, 6.234, 9.634], [5.555, 2.891, 5.912], [8.773, 8.202, 15.27], [9.461, 0.794, 8.758], [3.743, 1.508, 8.884], [9.966, 0.881, 7.229], [6.301, 9.275, 10.421], [0.534, 10.145, 6.916], [2.902, 4.169, 6.06], [2.411, 9.718, 8.656], [6.347, 6.552, 10.01], [6.595, 4.036, 5.4], [3.533, 3.042, 11.828], [0.008, 2.388, 6.952], [6.022, 7.595, 12.338], [8.686, 8.05, 11.23], [3.399, 5.662, 11.631], [1.848, 8.018, 11.631], [0.559, 6.25, 8.767], [9.084, 4.483, 5.999], [5.62, 7.843, 10.783], [1.488, 8.949, 7.57], [4.506, 4.037, 9.697], [8.576, 0.774, 6.419], [6.12, 1.372, 5.737], [6.996, 5.216, 7.7], [7.029, 0.372, 6.673], [2.771, 6.942, 10.839], [2.605, 8.134, 6.684], [6.599, 0.377, 8.298], [6.583, 7.89, 6.227], [1.709, 1.47, 18.291], [0.42, 7.32, 18.41], [6.468, 5.411, 23.664], [1.549, 0.163, 21.858], [4.094, 3.672, 19.55], [2.66, 8.91, 22.14], [3.068, 6.893, 17.819], [9.326, 3.661, 21.66], [0.914, 1.202, 16.353], [1.376, 5.64, 18.289], [8.1, 1.87, 19.977], [9.303, 3.79, 19.458], [4.026, 1.913, 23.629], [9.515, 0.853, 15.872], [0.074, 0.159, 23.246], [4.079, 0.163, 21.664], [9.275, 1.912, 23.62], [2.663, 1.912, 22.149], [7.91, 5.41, 22.137], [9.273, 5.415, 23.616], [6.47, 8.906, 23.665], [5.946, 10.485, 18.037], [1.217, 1.911, 23.672], [5.325, 0.157, 23.249], [4.077, 3.66, 21.665], [0.807, 10.326, 18.9], [3.836, 8.409, 15.676], [6.796, 3.658, 21.858], [4.224, 7.163, 19.557], [5.323, 7.158, 23.243], [0.148, 5.273, 19.887], [5.324, 3.659, 23.25], [7.912, 1.91, 22.142], [8.1, 5.387, 20.061], [5.446, 7.452, 17.607], [1.546, 3.661, 21.859], [7.867, 3.566, 18.029], [3.128, 8.886, 19.984], [9.324, 7.159, 21.653], [6.796, 0.159, 21.855], [5.358, 2.066, 19.434], [5.255, 5.226, 19.121], [6.914, 1.818, 18.15], [0.071, 3.66, 23.248], [6.978, 8.752, 18.304], [2.66, 5.412, 22.143], [1.216, 5.413, 23.666], [9.328, 0.164, 21.658], [8.459, 8.976, 19.82], [4.074, 7.158, 21.659], [6.469, 1.907, 23.669], [4.347, 0.028, 19.468], [2.886, 1.81, 19.99], [2.844, 5.468, 19.992], [9.6, 0.351, 19.59], [7.915, 5.124, 15.458], [1.598, 5.272, 16.091], [8.671, 0.479, 17.776], [9.242, 1.785, 14.1], [0.071, 7.16, 23.24], [5.63, 8.71, 19.803], [1.543, 7.161, 21.848], [4.026, 8.908, 23.615], [7.91, 8.909, 22.135], [9.973, 5.129, 15.611], [7.258, 1.314, 15.905], [6.794, 7.16, 21.847], [1.218, 8.907, 23.665], [9.382, 6.962, 19.556], [9.275, 8.911, 23.61], [4.025, 5.413, 23.62], [0.091, 2.22, 19.308], [0.269, 10.175, 11.397], [2.098, 9.888, 13.516], [3.602, 2.964, 15.02], [2.797, 3.625, 17.915], [2.878, 10.327, 15.449], [7.553, 8.748, 12.494], [6.84, 5.55, 13.498], [3.177, 4.332, 16.162], [6.703, 5.288, 17.368], [5.633, 3.01, 16.793], [10.266, 4.116, 13.833], [7.396, 1.867, 12.346], [3.29, 0.317, 17.751], [10.165, 4.538, 17.543], [7.39, 8.825, 16.105], [2.873, 2.772, 13.398], [8.07, 7.654, 13.927], [4.543, 5.683, 15.98], [6.317, 2.952, 14.046], [6.539, 10.186, 15.132]]}, "structure_after_r2SCAN": {"cell_angstrom": [10.5, 10.5, 29.0], "elements": "O O Si O O O O Si Si O O Si O O O Si O O Si Si Si O O Si O O O Si O O Si Si O O O O O Si Si O O O Si Si O O Si O O Si O O O O O O O O O Si O Si Si O O O O Si Si O O Si Hf O O O Hf Hf O O O Hf O Hf O Hf Hf O O Hf Hf O O O O Hf O O O O Hf Hf O Hf Hf O O O O O O O O O Hf Hf Hf Hf O O O O O Hf O O Hf O O O O Hf O O O Hf Hf O O O Hf O O O O O O O Y Ga Y Ga Y O O Y O O O Ga O O O Ga", "tags": "10001011101011000110110111110011001110110101000100010101111001010000100011221212111121222222212221121212211211221112122212211111111212221122122111111111111111111111", "positions_angstrom": [[9.704, 2.113, 11.456], [0.514, 7.755, 8.126], [7.578, 5.099, 6.164], [5.448, 2.96, 7.519], [4.802, 0.044, 14.987], [6.96, 9.418, 5.947], [9.795, 6.788, 15.456], [10.255, 2.454, 12.99], [2.531, 0.601, 9.556], [1.35, 4.02, 5.58], [8.285, 0.192, 10.718], [0.034, 3.964, 6.564], [9.58, 9.346, 14.872], [4.001, 7.815, 10.34], [3.249, 5.728, 5.81], [6.077, 6.374, 8.418], [7.47, 6.648, 5.591], [9.874, 5.944, 9.825], [10.057, 0.804, 10.341], [3.808, 7.034, 6.574], [4.28, 4.246, 11.294], [5.652, 4.329, 12.104], [5.039, 7.69, 5.746], [4.038, 6.452, 16.267], [1.162, 1.766, 13.251], [6.048, 1.365, 10.68], [2.842, 10.474, 11.058], [5.257, 1.679, 15.172], [6.71, 7.757, 7.851], [0.316, 5.029, 7.756], [6.817, 0.21, 9.893], [1.683, 9.554, 11.82], [4.504, 6.445, 7.948], [2.979, 3.756, 7.651], [7.111, 10.147, 13.186], [1.112, 1.363, 9.744], [8.255, 5.3, 11.834], [4.164, 3.02, 8.476], [8.83, 6.383, 10.897], [7.91, 6.379, 17.686], [4.05, 3.232, 5.328], [1.972, 6.175, 9.535], [5.555, 2.891, 5.912], [8.81, 7.925, 14.931], [9.461, 0.794, 8.758], [3.743, 1.508, 8.884], [9.966, 0.881, 7.229], [6.238, 9.217, 10.353], [0.534, 10.145, 6.916], [2.902, 4.169, 6.06], [2.411, 9.718, 8.656], [6.239, 6.499, 10.012], [6.595, 4.036, 5.4], [3.355, 2.985, 11.711], [0.008, 2.388, 6.952], [5.972, 7.613, 12.295], [8.616, 7.936, 10.886], [3.406, 5.627, 11.596], [1.758, 7.924, 11.503], [0.559, 6.25, 8.767], [9.084, 4.483, 5.999], [5.537, 7.812, 10.753], [1.488, 8.949, 7.57], [4.522, 4.018, 9.704], [8.576, 0.774, 6.419], [6.12, 1.372, 5.737], [6.996, 5.216, 7.7], [7.029, 0.372, 6.673], [2.752, 6.866, 10.773], [2.605, 8.134, 6.684], [6.599, 0.377, 8.298], [6.583, 7.89, 6.227], [1.556, 0.854, 18.001], [0.345, 6.68, 18.121], [6.342, 4.722, 23.299], [1.423, -0.526, 21.493], [4.005, 2.982, 19.19], [2.534, 8.221, 21.775], [2.988, 6.222, 17.502], [9.2, 2.972, 21.294], [0.715, 0.865, 16.144], [1.284, 4.989, 18.005], [7.965, 1.216, 19.631], [9.173, 3.134, 19.09], [3.9, 1.224, 23.263], [9.331, 0.583, 15.642], [-0.053, -0.53, 22.88], [3.953, -0.526, 21.299], [9.148, 1.223, 23.254], [2.537, 1.224, 21.784], [7.784, 4.721, 21.771], [9.147, 4.726, 23.25], [6.343, 8.217, 23.3], [5.796, 9.82, 17.7], [1.091, 1.222, 23.307], [5.198, -0.532, 22.884], [3.95, 2.971, 21.3], [0.657, 9.672, 18.521], [3.666, 7.634, 15.292], [6.669, 2.969, 21.492], [4.152, 6.484, 19.217], [5.197, 6.469, 22.877], [0.03, 4.597, 19.571], [5.198, 2.97, 22.885], [7.786, 1.221, 21.777], [7.955, 4.7, 19.672], [5.374, 6.79, 17.18], [1.42, 2.972, 21.494], [7.797, 2.85, 17.587], [3.018, 8.197, 19.627], [9.197, 6.47, 21.288], [6.67, -0.53, 21.49], [5.235, 1.356, 19.184], [5.152, 4.57, 18.79], [6.757, 1.155, 17.84], [-0.055, 2.972, 22.883], [6.891, 8.109, 17.908], [2.534, 4.723, 21.777], [1.089, 4.724, 23.301], [9.201, -0.525, 21.292], [8.341, 8.298, 19.462], [3.948, 6.469, 21.293], [6.342, 1.218, 23.303], [4.231, -0.658, 19.136], [2.763, 1.165, 19.663], [2.738, 4.779, 19.649], [9.46, -0.319, 19.234], [7.807, 4.823, 15.124], [1.494, 4.658, 15.819], [8.501, -0.189, 17.462], [9.135, 1.698, 13.953], [-0.055, 6.471, 22.875], [5.539, 8.015, 19.418], [1.416, 6.472, 21.483], [3.9, 8.219, 23.25], [7.784, 8.22, 21.769], [9.864, 4.814, 15.329], [7.092, 0.854, 15.706], [6.668, 6.471, 21.482], [1.092, 8.218, 23.3], [9.266, 6.287, 19.189], [9.149, 8.222, 23.245], [3.898, 4.724, 23.255], [-0.048, 1.562, 19.023], [0.215, 10.061, 11.272], [2.024, 9.727, 13.378], [3.531, 2.197, 14.831], [2.631, 2.966, 17.615], [2.782, 9.574, 15.316], [7.631, 8.754, 12.172], [6.742, 5.647, 13.328], [3.032, 3.666, 15.892], [6.615, 4.62, 17.044], [5.321, 2.376, 16.66], [10.209, 3.977, 13.531], [7.274, 1.809, 12.319], [3.137, -0.331, 17.459], [9.974, 4.051, 17.222], [7.338, 8.323, 15.732], [2.873, 2.072, 13.104], [8.244, 7.504, 13.493], [4.419, 4.959, 15.668], [5.902, 2.31, 13.875], [6.504, 9.792, 14.873]]}, "run_times": ["melt and quench of 2 cells with the learned potential PET-MAD, 64 runs (164 atoms): 1,965 to 5,488 s each on 4 vCPUs (AMD EPYC, Intel Xeon).", "r²SCAN relaxation, 127 runs (164 atoms): 103 to 983 s each on 16 vCPUs (AMD EPYC, Intel Xeon).", "HSE06 single point, 4 runs (164 atoms): 441 to 606 s each on 16 vCPUs (AMD EPYC)."]}